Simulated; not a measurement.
{"formula": "CsSnI3", "space_group": "P4/mbm", "property": "refractive index and optical absorption", "method": {"name": "r²SCAN+rVV10 by independent particles, moved to HSE06's gap, without excitons, local fields, phonons or spin–orbit coupling", "program": "dft", "known_error": "In our tests on 54 crystals with direct gaps over 1.2 eV, it missed the refractive index measured below the gap by 3% on average, while Abbe numbers were about a quarter too high, and absorption near the edge was often only half the measured."}, "notes": ["If p, d or f levels of I form a band edge, spin–orbit coupling mixes them, which can shrink the spread between polarisations.", "The onsets share the error of HSE06's gap. In our tests on 31 oxides and halides of Zn, Cd, Ga, In, Ge, Sn or Sb, HSE06's gap was nearly always narrower than the measured one, by 0.55 eV on average.", "If this is a halide perovskite, its gap with the coupling is far too narrow: in our tests by 0.5 eV with germanium, and in static cubic cells by 1.1 to 2.1 with tin and 1.5 with lead.", "The remaining notes are on the crystal's structure and ground state.", "A real form can lie above another if it is made at high pressure or temperature. DFT can also misrank two forms, as r²SCAN puts rutile above anatase, and hcp Co above bcc.", "The ground state's two gaps alone don't show whether spin–orbit coupling has inverted the bands.", "With spin–orbit coupling a gap in r²SCAN+rVV10 is usually too narrow, unless the bands are inverted, so it needn't be nearer the real one than the gap without."], "caution": "Some of these results are doubtful; see the notes after them.", "values": {"refractive_index_at_long_wavelengths": 2.68, "electronic_permittivity": 7.19, "refractive_index_at_589_nm": 3.06, "refractive_index_at_589_nm_by_polarisation": {"across c": 3.07, "along c": 3.09}, "birefringence_at_long_wavelengths": 0.248, "birefringence_at_589_nm": 0.022, "abbe_number": null, "onset_of_direct_absorption_at_1_per_μm_eV": 0.87, "onset_above_band_gap_eV": 0.16, "onset_of_direct_absorption_at_10_per_μm_eV": 1.82, "direct_absorption_at_589_nm_per_μm": 19, "efficiency_of_an_ideal_solar_cell_0.5_μm_thick_by_direct_absorption_percent": 21.2}, "structure": {"cell": {"a": 8.567, "c": 6.254}, "sites": [["Cs", "2c", 0, 0.5, 0.5], ["Sn", "2a", 0, 0, 0], ["I", "2b", 0, 0, 0.5], ["I", "4g", 0.1946, 0.6946, 0]], "relaxed_in": "r²SCAN+rVV10", "starting_structure": "a measured one from the Crystallography Open Database"}, "ground_state": {"method": "r²SCAN+rVV10", "program": "dft", "energy_above_hull_meV_per_atom": 20, "magnetic_order": "none"}, "notes_on_the_results": {"notes": ["Every transition is moved up by 0.23 eV, which makes the least direct gap 0.71 eV, as in HSE06. That is also its band gap.", "The transition across r²SCAN+rVV10's least direct gap, at Z, is allowed: its Kane energy 2|p|²/m is 3.43 eV, as a mean over polarisations (0.00 across c and 10 along c).", "Some polarisation reaches 1 per μm at 0.73 eV, and at 1.04 eV all of them do, a spread of 0.31 eV. By axis, it is first reached at 1.04 eV across c and 0.73 eV along c.", "Up to 8 eV, the mean ε₂, smoothed by 0.1 eV, has peaks of 6.3 at 2.3 eV, 5.2 at 4.0 eV and 5.0 at 7.0 eV.", "Light of 589 nm lies above the direct gap, so the index there is the real part of a complex one, which we haven't tested and which can change fast with the wavelength. The mean index doesn't rise from 656 nm to 486, where it is 3.04 and 2.62, so it has no Abbe number.", "Sunlight (AM1.5G) offers 60.3 mA/cm² above the band gap of 0.71 eV, of which a film 500 nm thick on a mirror, with no reflection at its front, absorbs 53.8. With only the radiative loss of a perfect absorber with that gap, a film's efficiency would be 21.2%.", "Where absorption is strong near so narrow a direct gap, a small error in that gap changes the index greatly, even at long wavelengths. So the index, the permittivity and any birefringence may be far off.", "Spin–orbit coupling, which is left out, narrows the least direct gap by 0.25 eV, and may move the onsets by as much. A solar cell's efficiency could be far from this one.", "The remaining notes are on the crystal's structure and ground state.", "The crystal lies 20 meV per atom above another structure of this formula, a measured one (COD 4117956) in space group Pnma.", "In r²SCAN+rVV10, a gap as narrow as this crystal's is often half the real one, or less."]}, "run_times": {"this_property": ["HSE06 single point with band energies (10 atoms, 54 k-points, bands at 3 k-points): 24 s on 32 vCPUs (AMD EPYC).", "r²SCAN+rVV10 single point with independent-particle optics (10 atoms, 72 k-points, 36-point k-mesh for the optics, 150 bands, k·p interpolation between the k-points): 75 s on 4 vCPUs (AMD EPYC).", "r²SCAN+rVV10 single point with independent-particle optics (10 atoms, 72 k-points, 1 k-point for the optics, 15 empty bands): 30 s on 4 vCPUs (AMD EPYC).", "Together these used 20 vCPU-minutes."]}}